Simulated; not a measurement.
{"formula": "Mg2CrBr6", "space_group": "C2/m", "property": "relaxed structure and formation energy", "method": {"name": "r²SCAN+U+rVV10 (U = 1 eV on Cr)", "program": "dft", "known_error": "On oxides and halides with a U in our tests, it missed measured formation enthalpies by 0.03 eV per atom and volumes by 2% on average. Its competing phases and elements may have used any of our builds. Put on one zero, their energies agreed within 0.13 meV per atom in nine of ten, but about one magnetic run in fifty ended in another state."}, "notes": ["A learned potential took the relaxation's first steps, and DFT finished it. No distortion of lower symmetry was looked for, except any that an order of spins or orbitals brings, so the crystal may be unstable against one.", "The hull is built from a list of measured and predicted phases of these elements, in the same method. Most of those were relaxed by a learned potential and then loosely by DFT, which in a few left the potential's cell as it was.", "The energies of the metals with a U, and of O₂, F₂ and Cl₂, each have a shift that is fitted to measured formation enthalpies.", "A label such as Br1 counts that element's sites, in the structure's order.", "The formation energy is relative to hcp Mg, Cr's fitted energy and solid Br₂.", "Our list of phases has no other structure of this formula, so none was compared.", "Its gap is called direct or indirect in the zone of the magnetic cell, which is twice as large as the crystal's primitive cell and folds its bands.", "In our tests on five chlorides and bromides, the gap in r²SCAN with a U was up to 1.5 eV too narrow.", "r²SCAN+U+rVV10 can choose the wrong magnetic order, or give one to a crystal that really has none."], "caution": "Some of these results are doubtful; see the notes after them.", "structure": {"cell": {"a": 16.412, "b": 3.879, "c": 7.726, "beta": 104.05}, "sites": [["Mg", "4i", 0.3369, 0, 0.6608], ["Cr", "2a", 0, 0, 0], ["Br", "4i", 0.1606, 0, 0.0918], ["Br", "4i", 0.17, 0, 0.5808], ["Br", "4i", 0.5001, 0, 0.7532]], "relaxed_in": "r²SCAN+U+rVV10 (U = 1 eV on Cr)", "before_relaxation": {"source": "a calculated one from the Alexandria database", "space_group": "C2/m", "cell": {"a": 17.775, "b": 3.889, "c": 8.328, "beta": 109.07}, "sites": [["Mg", "4i", 0.3354, 0, 0.664], ["Cr", "2a", 0, 0, 0], ["Br", "4i", 0.1565, 0, 0.1036], ["Br", "4i", 0.1746, 0, 0.5666], ["Br", "4i", 0.4942, 0, 0.7719]]}}, "values": {"formation_energy_eV_per_atom": -1.448, "energy_above_hull_meV_per_atom": 14, "band_gap_eV": 1.03, "gap_is_direct": true, "least_direct_gap_eV": 1.03, "density_g_per_cm3": 4.04, "volume_Å3_per_atom": 26.51, "magnetic_order": "antiferromagnetic", "kind_of_order_is_decided_in_this_method": false, "net_moment_μB_per_formula_unit": 0.0, "dimensions_of_bonding": 2, "is_polar": false, "nearest_neighbours_Å": {"Cr–Br": 2.56, "Mg–Br": 2.6}, "neighbours": {"Mg": "6 Br at 2.60 to 2.72 Å [MgBr₆ octahedron]", "Cr": "6 Br (2 at 2.56 and 4 at 2.72 Å) [CrBr₆ octahedron]", "Br1": "1 Cr at 2.56 Å and 2 Mg at 2.72 Å", "Br2": "3 Mg (1 at 2.66 and 2 at 2.68 Å)", "Br3": "1 Mg at 2.60 Å and 2 Cr at 2.72 Å"}, "shortest_distances_of_other_pairs_Å": {"Mg–Cr": 3.79, "Mg–Mg": 3.82, "Cr–Cr": 3.88}, "lowest_mixture_of_other_formulas": [{"formula": "MgBr2", "space_group": "P-3m1", "share_of_atoms": 0.667, "formation_energy_eV_per_atom": -1.71, "structure_is_from": "the Materials Project"}, {"formula": "CrBr2", "space_group": "C2/m", "share_of_atoms": 0.333, "formation_energy_eV_per_atom": -0.964, "structure_is_from": "the Materials Project"}], "energy_above_that_mixture_meV_per_atom": 14}, "notes_on_the_results": {"notes": ["Through its 6 Br, Mg shares edges with 4 Mg and 2 Cr. Through its 6 Br, Cr shares edges with 4 Mg and 2 Cr.", "The strongest bonds, judged by their lengths, form layers, and the shortest contact between those is Br–Br at 3.89 Å.", "The magnetic order is undecided, since the lowest states are too close to rank with confidence.", "The gap depends on the order: in r²SCAN+U+rVV10 and on the same k-points, another state, with a net moment of 4.0 μB per formula unit, has a gap that is 0.12 eV narrower.", "Occupations of the d shells' natural orbitals, out of 1 for each spin, with U = 1 eV on Cr: Cr, majority 0.99 × 4, 0.29 and minority 0.16, 0.11, 0.04 × 2, 0.03.", "The electrons with a U may settle in several states, and this is the lowest that a search found in this cell."]}, "run_times": {"relaxation_and_ground_state": ["The learned potential PET-OMat, first guess at the structure, which DFT may not use (9 atoms): 8 s on 4 vCPUs (AMD EPYC).", "r²SCAN+U+rVV10 single point, 4 runs (spin-polarised): from 19 s to 29 s (both of those: 18 atoms, 15 k-points, light settings) on 4 vCPUs (Intel Xeon), summing to 95 s.", "r²SCAN+U+rVV10 single point, 21 runs (spin-polarised): from 3 s (9 atoms, 96 k-points, light settings) to 45 s (36 atoms, 36 k-points, light settings) on 16 vCPUs, summing to 4.8 min.", "r²SCAN+U+rVV10 search for the lowest filling of the orbitals, 2 runs (spin-polarised, light settings): 25 s (9 atoms, 15 k-points) and 38 s (18 atoms, 12 k-points) on 4 vCPUs (Intel Xeon).", "r²SCAN+U+rVV10 relaxation, 4 runs (spin-polarised): from 8 s (18 atoms, 80 k-points, 2 steps) to 28 s (9 atoms, 160 k-points, 2 steps) on 16 vCPUs, summing to 66 s.", "r²SCAN+U+rVV10 single point with band energies, 2 runs (18 atoms, 80 k-points, spin-polarised): 14 s (bands at 62 k-points) and 19 s (bands at 5 k-points) on 16 vCPUs.", "Together these used 1.9 vCPU-hours."]}}